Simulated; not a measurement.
{"molecule": "FeI3", "what": "The cross section and rate for the ionisation of iron triiodide by electrons, with its polarisability, in the gas", "formula": "FeI3", "about": "Each species is calculated as one molecule in vacuum, in its lowest form found. Molecules are chosen to fill series, and some have never been made.", "series": ["The ions of MI3, in the gas", "The ions of FeX3, in the gas", "The ions of FeIₙ, in the gas"], "method": {"structure": "The lowest form found of the neutral, a sextet, from starts that the learned potential OrbMol-v2 proposed. It was relaxed in ωB97X-D3(BJ), in PySCF.", "cross_section": "The binary-encounter-Bethe (BEB) model of Kim and Rudd (Phys. Rev. A 50, 3954), a formula with no fitted constant, on the binding and kinetic energies of Hartree–Fock orbitals from PySCF 2.15.1. Those are in def2-TZVP. The level with the largest share (92%) of the orbital that ωB97X-D3(BJ)'s ion lacks is moved to ωB97M-V's vertical ionisation energy, as is any that lies above that, and the others keep Hartree–Fock's energies, which are often too deep. The rates depend strongly on those levels, so they're rougher than the peak. It's the total over all the ions that a collision gives, but leaves out excitation followed by autoionisation. Orbitals of like energies are listed together. Atoms beyond Ne have that basis uncontracted, and SBKJC core potentials, after Huo and Kim (Chem. Phys. Lett. 319, 576). Ionisation from those cores is left out.", "on_G₀W₀'s_levels": "The same sum, on ωB97X-D3(BJ)'s orbitals in that basis, with their binding energies from PySCF's G₀W₀ (density-fitted, by analytic continuation), and with no level moved. Each estimates a band of the photoelectron spectrum, without spin–orbit coupling, though beyond about 20 eV a real band often breaks up into satellites. Levels that DFT puts deeper than 40 eV only keep DFT's energies, and are marked so. A level's make-up is Löwdin's, in the free atoms' orbitals. Each spin has levels of its own, which only roughly stand for the ion's multiplets.", "dipole_and_polarisability": "ωB97M-V without its VV10 term, in PySCF, with all electrons in x2c-TZVPPall and diffuse functions. The polarisability is the electronic part alone, from the dipole in small static fields."}, "checks_against_measurements": ["On 1 measured peak cross section of a transition metal's compound, BEB on Hartree–Fock's levels is off by 0.30 Å² (2.0%), but that is too few to judge. BEB on G₀W₀'s levels is off by 9.7%.", "The rates, and the cross sections away from the peak, aren't checked.", "On 23 measured first photoelectron bands of transition metals' compounds (mostly closed shells), G₀W₀ is off by a mean of 0.25 eV (2.6%) and at most 0.7 eV, which passes the limit of 5% that was set beforehand. Their deeper levels aren't checked.", "On 16 measured polarisabilities (of hydrides, halides, three metallocenes and OsO4), ωB97M-V is off by a mean of 0.31 Å³ (3.6%), which passes the limit of 6% that was set beforehand, as do its trends. It had no case like this one, so this counts as unchecked."], "vertical_ionisation_energy_eV": {"ωB97M-V": 9.17, "PBE0-D3(BJ)": 8.97, "r²SCAN-D4": 8.89, "B2GP-PLYP-D3(BJ)": 8.95, "CCSD(T)": 9.15}, "Hartree–Fock_orbitals_[binding_eV,kinetic_eV,electrons]": [[9.8, 13.8, 1, "moved to the ionisation energy"], [10.3, 13.9, 1], [10.5, 19.1, 2], [10.7, 15.5, 4], [11.1, 12.0, 1], [11.2, 17.3, 2], [11.4, 12.2, 1], [12.1, 14.9, 2], [12.2, 23.2, 2], [13.8, 16.0, 1], [14.2, 15.2, 1], [24.1, 46.6, 2], [24.4, 11.7, 2], [24.8, 48.0, 1], [24.9, 10.3, 1], [26.4, 212.8, 2], [26.8, 174.7, 3], [74.3, 103.7, 3], [90.0, 107.7, 3], [116.4, 56.3, 1], [129.6, 57.7, 1]], "BEB_cross_section_Å²": {"10 eV": 0.104, "12 eV": 1.41, "15 eV": 4.93, "20 eV": 9.6, "30 eV": 14.6, "50 eV": 17.5, "70 eV": 17.3, "100 eV": 15.9, "200 eV": 11.9, "500 eV": 6.69, "1000 eV": 4.01}, "its_peak": {"eV": 56, "Å²": 17.6}, "BEB_rate_coefficient_for_Maxwellian_electrons_m³_per_s": {"kT = 2 eV": {"value": 7.6e-16, "with_the_methods'_highest_and_lowest_ionisation_energies": [7.6e-16, 8e-16]}, "kT = 3 eV": {"value": 5.9e-15, "with_the_methods'_highest_and_lowest_ionisation_energies": [5.9e-15, 6e-15]}, "kT = 5 eV": {"value": 3.5e-14, "with_the_methods'_highest_and_lowest_ionisation_energies": [3.5e-14, 3.5e-14]}, "kT = 10 eV": {"value": 1.5e-13, "with_the_methods'_highest_and_lowest_ionisation_energies": [1.5e-13, 1.6e-13]}}, "on_G₀W₀'s_levels": {"G₀W₀_levels_[binding_eV,kinetic_eV,electrons,make-up]": [[9.3, 14.0, 1, "100% I 5p"], [9.7, 31.7, 2, "95% I 5p"], [9.9, 14.1, 1, "100% I 5p"], [10.1, 19.4, 2, "99% I 5p"], [10.1, 33.9, 2, "81% I 5p"], [10.2, 12.3, 1, "97% I 5p"], [10.5, 16.5, 2, "94% I 5p"], [10.8, 12.5, 1, "98% I 5p"], [11.1, 48.8, 2, "70% I 5p, 27% Fe 3d"], [11.2, 15.0, 2, "97% I 5p"], [12.4, 19.1, 1, "72% I 5p"], [12.7, 21.0, 1, "70% I 5p"], [15.2, 191.5, 4, "95% Fe 3d"], [15.6, 194.1, 1, "94% Fe 3d"], [20.9, 12.2, 2, "97% I 5s"], [21.3, 10.7, 1, "83% I 5s"], [21.4, 13.9, 2, "96% I 5s"], [21.6, 12.4, 1, "83% I 5s"], [64.9, 103.1, 3, "100% Fe 3p", "DFT's"], [71.1, 105.5, 3, "100% Fe 3p", "DFT's"], [100.6, 55.9, 1, "99% Fe 3s", "DFT's"], [106.3, 56.8, 1, "99% Fe 3s", "DFT's"]], "BEB_cross_section_Å²": {"10 eV": 0.134, "12 eV": 2.14, "15 eV": 5.84, "20 eV": 10.6, "30 eV": 16.1, "50 eV": 19.3, "70 eV": 19.2, "100 eV": 17.8, "200 eV": 13.4, "500 eV": 7.67, "1000 eV": 4.62}, "its_peak": {"eV": 58, "Å²": 19.4}, "BEB_rate_coefficient_for_Maxwellian_electrons_m³_per_s": {"kT = 2 eV": 9.9e-16, "kT = 3 eV": 7.2e-15, "kT = 5 eV": 4e-14, "kT = 10 eV": 1.7e-13}, "agreement": "Its first level, at 9.30 eV, is within 1% of ωB97M-V's vertical ionisation energy without its spin–orbit shift. Its peak is 11% above that on Hartree–Fock's levels, and its rate at kT = 3 eV is 21% above theirs."}, "in_ωB97M-V": {"dipole_moment_D": 0.01, "mean_polarisability_Å³": 23.2}, "atoms_in_ωB97X-D3(BJ)_Å": "Fe 0.000 0.000 0.000; I -0.587 1.165 -2.062; I -1.636 -0.185 1.801; I 2.216 -0.990 0.257", "run_times": ["ωB97X-D3(BJ) relaxations of a neutral species, with its vibrations, and its single points in four functionals and with spin–orbit coupling, and its ions at that structure, its Hartree–Fock orbitals and its dipole in small fields, in PySCF (4 atoms): 915 s on 8 vCPUs (AMD EPYC).", "ωB97X-D3(BJ) single points of a neutral and its cation, with the neutral's Hartree–Fock orbitals and G0W0 levels, in PySCF (4 atoms): 164 s on 8 vCPUs (AMD EPYC)."]}